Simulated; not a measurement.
{"formula": "Rh3IrGa4", "space_group": "P4/mmm", "property": "electric field gradients and quadrupole couplings", "method": {"name": "r²SCAN", "program": "dft", "known_error": "In our tests on 74 crystals, 83 quadrupole couplings of various elements lay typically 10% from the measured ones, and within 25% four times in five, though small ones can be far off."}, "notes": ["Spin–orbit coupling is left out, which can move the gradients at and beside Ir. In our tests it moved some heavy elements' by next to nothing, and Bi's in Bi₂Se₃ by over half."], "caution": "Some of these results are doubtful; see the notes after them.", "values": {"sites": null}, "structure": {"cell": {"a": 4.261, "c": 5.999}, "sites": [["Rh", "1a", 0, 0, 0], ["Rh", "1b", 0, 0, 0.5], ["Rh", "1c", 0.5, 0.5, 0], ["Ir", "1d", 0.5, 0.5, 0.5], ["Ga", "4i", 0, 0.5, 0.2483]], "relaxed_in": "r²SCAN", "starting_structure": "a calculated one from the Alexandria database"}, "ground_state": {"method": "r²SCAN", "program": "dft", "energy_above_hull_meV_per_atom": 0, "magnetic_order": "none"}, "notes_on_the_results": {"notes": ["The gradients are for atoms at rest. Vzz is the tensor's principal value of largest size, in 10²¹ V/m², and η its asymmetry. C_Q is the size of eQVzz/h, for ¹⁹¹Ir, which has spin 3/2 and Q = +816 mb (Stone, IAEA, INDC(NDS)-0833, 2021). A site's number counts its element's sites in the structure's order. None is given as a value, since a gradient at Ir didn't settle.", "The gradient at Ir didn't settle, since its Vzz of about +0.18 changes by 0.39 on a coarser mesh of k-points.", "Vzz at other sites: Rh1 −0.26, Rh2 −1.42, Rh3 +0.28, Ga −0.70 (with η = 0.88, so of unsure sign).", "At another element's site that isn't called unsure, a coarser mesh of k-points may change the gradient by up to a quarter, or by 0.04 × 10²¹ V/m² where it is small."]}, "run_times": {"this_property": ["r²SCAN single point with electric field gradients (8 atoms, 3,528 k-points, 800 eV cutoff): 36 s on 16 vCPUs (AMD EPYC).", "r²SCAN single point with electric field gradients (8 atoms, 1,694 k-points, 800 eV cutoff): 64 s on 4 vCPUs (AMD EPYC).", "Together these used 14 vCPU-minutes."]}}